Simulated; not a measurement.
{"formula": "VF5", "space_group": "P2_12_12_1", "property": "refractive index and optical absorption", "method": {"name": "r²SCAN+rVV10 by independent particles, moved to HSE06's gap, without excitons, local fields, phonons or spin–orbit coupling", "program": "dft", "known_error": "In our tests on 54 crystals with direct gaps over 1.2 eV, it missed the refractive index measured below the gap by 3% on average, while Abbe numbers were about a quarter too high, and absorption near the edge was often only half the measured."}, "notes": ["Local fields would lower the index and the absorption most for light polarised perpendicular to its chains.", "The onsets share the error of HSE06's gap. We have no test on such crystals, and in our tests on other compounds of early transition metals HSE06 was usually wider than the measured gap, mostly an edge of absorption, by 0.4 to 1.0 eV.", "Coordinates of k are in the reciprocal axes of the conventional cell.", "The remaining notes are on the crystal's structure and ground state.", "The gap of a halide in r²SCAN+rVV10 is typically 25 to 35% too narrow, by our tests."], "caution": "The crystal's structure or ground state is in some doubt; see the notes after the results.", "structure": {"cell": {"a": 4.721, "b": 5.187, "c": 12.226}, "sites": [["V", "4a", 0.2781, 0.1272, 0.3934], ["F", "4a", 0.0308, 0.814, 0.0382], ["F", "4a", 0.1307, 0.8644, 0.4582], ["F", "4a", -0.0998, 0.5936, 0.2265], ["F", "4a", -0.0797, 0.0299, 0.8559], ["F", "4a", 0.0946, 0.5672, 0.8642]], "relaxed_in": "r²SCAN+rVV10", "starting_structure": "a calculated one from the Materials Project"}, "values": {"refractive_index_at_long_wavelengths": 1.77, "electronic_permittivity": 3.13, "refractive_index_at_589_nm": 1.81, "refractive_index_at_589_nm_by_polarisation": {"along a": 1.81, "along b": 1.87, "along c": 1.76}, "birefringence_at_long_wavelengths": 0.1, "birefringence_at_589_nm": 0.112, "abbe_number": 24, "onset_of_direct_absorption_at_1_per_μm_eV": 5.0, "onset_above_band_gap_eV": 0.02, "onset_of_direct_absorption_at_10_per_μm_eV": 5.34, "direct_absorption_at_589_nm_per_μm": 0, "efficiency_of_an_ideal_solar_cell_0.5_μm_thick_by_direct_absorption_percent": 0.0}, "ground_state": {"method": "r²SCAN+rVV10", "program": "dft", "energy_above_hull_meV_per_atom": 0, "magnetic_order": "none"}, "notes_on_the_results": {"notes": ["Every transition is moved up by 1.52 eV, which makes the least direct gap 4.99 eV, as in HSE06. That is also its band gap, to within 0.02 eV.", "The transition across r²SCAN+rVV10's least direct gap, at a point near k = (0.01, 0.12, 0.02), is weak: its Kane energy 2|p|²/m is 0.02 eV, as a mean over polarisations (0.02 along a, 0.00 along b and 0.05 along c). That is summed over the 2 transitions within about 0.03 eV of the lowest. The first transition at that point whose mean Kane energy is 1 eV or more lies 0.83 eV higher.", "Some polarisation reaches 1 per μm at 4.99 eV, and at 5.08 eV all of them do, a spread of 0.09 eV. By axis, it is first reached at 4.99 eV along a, 5.08 eV along b and 4.99 eV along c.", "Up to 12 eV, the mean ε₂, smoothed by 0.1 eV, has peaks of 7.6 at 6.1 eV, 2.5 at 7.1 eV, 4.9 at 9.5 eV and 3.3 at 10.3 eV.", "The remaining notes are on the crystal's structure and ground state.", "The crystal's relaxation moved far from the starting structure."]}, "run_times": {"this_property": ["HSE06 single point with band energies (24 atoms, 18 k-points, bands at 9 k-points): 24 s on 16 vCPUs (AMD EPYC).", "r²SCAN+rVV10 single point with independent-particle optics (24 atoms, 60 k-points, 30-point k-mesh for the optics, 183 bands, k·p interpolation between the k-points): 88 s on 4 vCPUs (AMD EPYC).", "r²SCAN+rVV10 single point with independent-particle optics (24 atoms, 60 k-points, 1 k-point for the optics, 57 empty bands): 71 s on 4 vCPUs (AMD EPYC).", "Together these used 17 vCPU-minutes."]}}